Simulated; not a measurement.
{"subject": "A step of wet etching: the Ge–H bond of GeH(SiH₃)₂–H, attacked in water by H₂O₂ with HCl, as an oxidant, with 3 further water molecules", "context": "The cluster is a free molecule that stands for one site of SiGe, with no lattice to hold it. The etchant is met in the SC-2 clean. Clusters and etchants are crossed systematically, so this needn't be a workable etch, and one step's rate isn't a film's etch rate.", "cluster_smiles": "[SiH3][GeH:1]([SiH3])[H:2]", "etchant_smiles": "[OH:3][OH:4].Cl", "numbered_atoms": "1 is the centre, 2 leaves it, and 3 or an atom like it attacks, and parts from 4. Protons on N, O, S and halogens are free to move, so the names are of the starting forms.", "total_charge": 0, "method": {"search": "A learned potential (OrbMol-v2), with a correction for the solvent that we fitted to DFT, searched at random for the complexes, intermediates and saddles, with protons passing directly or by way of the other molecules. It kept only paths on which the named etchant breaks the named bond, though a water may bind the centre too, and which leave the cluster's other bonds whole. So an attack by another of the molecules, on another bond or on a capping group may be faster. Most of that search ran on a quicker network that we taught to copy the potential, which then refined the lowest. All structures are closed shells, so no path by way of radicals, or of the solid's own electrons and holes, was searched.", "structures_and_vibrations": "B3LYP-D4 in PySCF, in a C-PCM continuum of water with SMD's radii (but at least 2 Å for metals), then converged the lowest candidates, followed each saddle downhill to both its ends by relaxations in short steps, and gave the vibrations, by differences of its forces. Its basis is def2-SVP on H to F, and def2-TZVP on heavier atoms without the main groups' f functions, with diffuse functions on N, chalcogens and halogens. Every structure, vibration and energy here is from DFT or beyond. ", "energies": "Final energies are single points by PySCF, in the def2-TZVPD basis with density fitting, in SMD's continuum of water at 25 °C, with SMD18's radii for Br and I and at least 2 Å for each metal. Elements past Kr have def2's scalar-relativistic core potentials, and there is no other relativity, no spin–orbit coupling and no counterpoise correction. The second continuum is C-PCM, with 1.2 times the van der Waals radii (1.32 Å for H, and at least 2.4 Å for metals) and no surface tensions. The values in a vacuum are on the same structures. There most ions with two or more negative charges don't bind their last electrons, which only the basis holds in. CCSD(T) is a composite estimate of its basis limit in a vacuum, with ωB97M-V's solvation energy added: Hartree–Fock in quadruple zeta, MP2's correlation extrapolated from triple and quadruple zeta (both by PySCF), and Psi4's DLPNO-CCSD(T) less its local MP2 in triple zeta, with its normal cut-offs, but for a tight one on pairs and looser ones on triples. The bases are jun-cc-pV(n+d)Z for H, B to F and Al to Cl, cc-pwCVnZ for the d block, and aug-cc-pwCVnZ less its highest diffuse shell for the heavier p block, with core potentials from Cu on. The d block's outer cores and the heavier p block's d shells are correlated, and other cores are frozen. On 14 small reactions of ours, the local approximation was 0.014 eV (0.6% of their mean size) from canonical CCSD(T) on average, and at most 0.04 eV (3%), and bound every complex a little too weakly.", "charges_and_bond_orders": "Charges, Wiberg's bond orders (both in intrinsic atomic orbitals) and frontier levels are ωB97M-V's in SMD. Atoms are numbered by their lines in that point's own structure, and angles are in degrees.", "free_energies": "A free energy adds to each method's energy the zero-point and thermal terms of a rigid rotor and harmonic oscillator, with Grimme's free-rotor entropy for soft modes, at 1 mol/L. Each state is the lowest arrangement that was found for it, with no symmetry number or entropy of conformers, so values are for one bond. Changes of conformer and of hydrogen bonds, the moves of protons away from an intermediate's centre or within the reactants' and products' complexes, and a metal's uptake of water are all taken to be fast.", "barriers_and_rates": "The barrier is the largest rise in free energy along the path, from the separate reactants, their complex, or any intermediate that is reached before that rise's top. B3LYP-D4, with estimated thermal terms, judges which minima off the path are so reached. But where such a minimum seemed deep enough to raise the barrier, and its way in lay within about 30 kJ/mol of that top, ωB97M-V at 25 °C settles it for all methods. Every method's barrier is along the path that is lowest by ωB97M-V, which needn't be its own lowest. Rates are Eyring's, with no tunnelling or recrossing. The continuum is that of pure water at 25 °C at every temperature, which is a rough stand-in for a hot or concentrated bath, and its own entropy is counted in the energy. Bringing molecules together costs a gas's entropy here, so a barrier from the separate reactants probably grows too fast with temperature, by roughly 15 kJ/mol in 100 K, and these rates give no reliable activation energy."}, "known_errors": "These calculations missed their check against measurements, in every method. On 31 measured rates of molecules in water, ωB97M-V's barriers are 13 kJ/mol (17%) off on average, which is over a hundredfold in rate. It orders 49 of 53 clearly different pairs of molecules' rates rightly, but its differences are about as far off as the measured ones are large. Against 19 etch rates of Si, Ge and their compounds, each taken as one site's barrier, it's 27 kJ/mol (30%) off, and orders only 16 of 21 clear pairs rightly, so it doesn't predict selectivities. Its 22 activation energies are 30 kJ/mol (51%) too low on average. No molecule tested an oxidation, fluoride's attack on Si, or any bond of Si or Ge but Si–O, and nothing tested HfO₂, ZrO₂, a low-k film or any III–V compound but AlN. For bonds of Ge, ωB97M-V rightly makes SiGe slower than Si in TMAH, but with a barrier 40 kJ/mol (46%) too high. That of Ge in H₂O₂ is 57 (83%) too high, which wrongly makes it slower than Si there, though it really etches far faster. In our oxidations by peroxides, ωB97M-V is on average 14 kJ/mol (about 12% of the barrier) above CCSD(T) at 100 highest saddles whose O–O is over 1.7 Å, by up to 49, but on average level with it at 292 shorter ones. So a barrier with a long O–O is probably too high, and its choice between two mechanisms with unlike O–O lengths is unreliable. The products' complex is the lowest oxidised form that was found, which may lie further steps beyond the last saddle. In our own tests, three new searches in place of the one, with an earlier and less thorough way of following them up, moved 102 barriers by 4 kJ/mol (6%) on average, 13 of them by over 10, and by at most 26. Converging and vibrating the structures again in a triple-zeta basis on every atom moved 21 smaller cases' barriers by 1.2 kJ/mol (1.4%) on average, and by at most 4. The forces leave out the grid's response. Adding it, on a finer grid, moved 34 structures' free energies by 0.3 kJ/mol on average (0.4% of a typical barrier), and by at most 3.", "separate_reactants": {"about": "The zero of every level is the cluster alone at 1 mol/L, and the etchant together with its waters at 1 mol/L, each in the continuum. That leaves out the coming together of Cl⁻, H₃O⁺ and H₂O₂ from a dilute bath, whose free energy is +42 kJ/mol by ωB97M-V at 1 mol/L, from three waters round each.", "cluster": {"centre": "Ge2", "centre's_charge": 0.05, "centre's_neighbours": [{"atoms": "Ge2–H7", "group": "H, which leaves", "length_ang": 1.545, "bond_order": 0.97, "charge": -0.07}, {"atoms": "Ge2–Si1", "group": "SiH₃", "length_ang": 2.391, "bond_order": 1.0, "charge": 0.44, "angle_from_the_leaving_atom": 109}, {"atoms": "Ge2–Si3", "group": "SiH₃", "length_ang": 2.391, "bond_order": 1.0, "charge": 0.44, "angle_from_the_leaving_atom": 109}, {"atoms": "Ge2–H8", "group": "H", "length_ang": 1.545, "bond_order": 0.97, "charge": -0.07, "angle_from_the_leaving_atom": 107}], "highest_filled_eV": -9.633, "lowest_empty_eV": 1.108}, "etchant_with_its_waters": {"molecules": "H₂O₂ + Cl⁻ + H₃O⁺ + 2 H₂O", "highest_filled_eV": -9.955}}, "mechanism": "oxidation in one step", "lowest_path_found": [{"point": "the reactants' complex", "molecules": "GeSi₂H₈ + H₂O₂ + Cl⁻ + H₃O⁺ + 2 H₂O", "free_energy_at_25_C_kJ_per_mol": {"ωB97M-V": 28.8, "PBE0-D3(BJ)": 27.0, "r²SCAN-D4": 30.2, "LC-ωPBE-D3(BJ)": 25.7, "ωB97M-V in C-PCM": 40.2}, "energy_without_thermal_terms_by_ωB97M-V_kJ_per_mol": -17.7, "centre": "Ge2", "centre's_charge": 0.05, "centre's_neighbours": [{"atoms": "Ge2–H4", "group": "H, which leaves", "length_ang": 1.541, "bond_order": 0.95, "charge": -0.09}, {"atoms": "Ge2–Si1", "group": "SiH₃", "length_ang": 2.392, "bond_order": 1.0, "charge": 0.43, "angle_from_the_leaving_atom": 109}, {"atoms": "Ge2–Si3", "group": "SiH₃", "length_ang": 2.39, "bond_order": 1.0, "charge": 0.44, "angle_from_the_leaving_atom": 111}, {"atoms": "Ge2–H14", "group": "H", "length_ang": 1.545, "bond_order": 0.97, "charge": -0.06, "angle_from_the_leaving_atom": 107}], "imaginary_modes_counted_as_real_per_cm": ["10i"]}, {"point": "saddle 1", "what": "Between the two ends of its descents, Ge2–O6 forms, H4–O6 forms, Ge2–H4 breaks and O5–O6 breaks.", "unstable_mode_per_cm": "798i", "that_mode_mostly_changes": ["H4–O6", "Ge2–H4", "O5–O6"], "free_energy_at_25_C_kJ_per_mol": {"ωB97M-V": 129.6, "PBE0-D3(BJ)": 107.3, "r²SCAN-D4": 75.9, "LC-ωPBE-D3(BJ)": 149.6, "ωB97M-V in C-PCM": 131.8}, "energy_without_thermal_terms_by_ωB97M-V_kJ_per_mol": 88.9, "centre": "Ge2", "centre's_charge": 0.11, "centre's_neighbours": [{"atoms": "Ge2–H4", "group": "H, which leaves", "length_ang": 1.625, "bond_order": 0.7, "charge": 0.0}, {"atoms": "Ge2–Si1", "group": "SiH₃", "length_ang": 2.394, "bond_order": 0.99, "charge": 0.45, "angle_from_the_leaving_atom": 107}, {"atoms": "Ge2–Si3", "group": "SiH₃", "length_ang": 2.391, "bond_order": 0.99, "charge": 0.46, "angle_from_the_leaving_atom": 105}, {"atoms": "Ge2–O6", "group": "OH(O)", "length_ang": 3.036, "bond_order": 0.11, "charge": -0.4, "hydrogen_bonds_accepted": 0, "angle_from_the_leaving_atom": 9}, {"atoms": "Ge2–H14", "group": "H", "length_ang": 1.544, "bond_order": 0.97, "charge": -0.05, "angle_from_the_leaving_atom": 103}], "other_changing_bonds": [{"atoms": "H4–O6", "length_ang": 1.45, "bond_order": 0.23}, {"atoms": "O5–O6", "length_ang": 1.698, "bond_order": 0.69}]}, {"point": "the products' complex", "molecules": "GeSi₂H₇Cl + 5 H₂O", "free_energy_at_25_C_kJ_per_mol": {"ωB97M-V": -366.4, "PBE0-D3(BJ)": -356.5, "r²SCAN-D4": -350.9, "LC-ωPBE-D3(BJ)": -365.8, "ωB97M-V in C-PCM": -369.0}, "energy_without_thermal_terms_by_ωB97M-V_kJ_per_mol": -416.0, "centre": "Ge2", "centre's_charge": 0.29, "centre's_neighbours": [{"atoms": "Ge2–H4", "group": "H(O), which leaves", "length_ang": 6.36, "bond_order": 0, "charge": 0.41}, {"atoms": "Ge2–Si1", "group": "SiH₃", "length_ang": 2.392, "bond_order": 0.97, "charge": 0.46}, {"atoms": "Ge2–Si3", "group": "SiH₃", "length_ang": 2.393, "bond_order": 0.97, "charge": 0.45}, {"atoms": "Ge2–Cl7", "group": "Cl", "length_ang": 2.301, "bond_order": 0.71, "charge": -0.47, "hydrogen_bonds_accepted": 0}, {"atoms": "Ge2–H14", "group": "H", "length_ang": 1.536, "bond_order": 0.95, "charge": -0.06}]}], "barrier": {"at_25_C_kJ_per_mol": {"ωB97M-V": 129.6, "PBE0-D3(BJ)": 107.3, "r²SCAN-D4": 75.9, "LC-ωPBE-D3(BJ)": 149.6, "ωB97M-V in C-PCM": 131.8}, "range_over_the_methods_kJ_per_mol": 73.7, "that_range_as_percent_of_ωB97M-V's_barrier": 57, "by_ωB97M-V_it_runs": "from the separate reactants to saddle 1", "its_parts_by_ωB97M-V_kJ_per_mol": {"energy_in_a_vacuum": 73.0, "the_continuum": 16.0, "zero_point_energy": -6.4, "thermal_enthalpy": 3.3, "minus_T_times_entropy": 43.8}, "the_same_rise_by_the_structures'_B3LYP-D4_kJ_per_mol": 98.1}, "rates": [{"celsius": 25, "barrier_by_ωB97M-V_kJ_per_mol": 129.6, "log10_of_the_rate_per_second_with_1_mol_per_L_of_etchant_with_its_parts_together": {"ωB97M-V": -9.9, "PBE0-D3(BJ)": -6.0, "r²SCAN-D4": -0.5, "LC-ωPBE-D3(BJ)": -13.4, "ωB97M-V in C-PCM": -10.3}}, {"celsius": 80, "barrier_by_ωB97M-V_kJ_per_mol": 138.3, "log10_of_the_rate_per_second_with_1_mol_per_L_of_etchant_with_its_parts_together": {"ωB97M-V": -7.6, "PBE0-D3(BJ)": -4.3, "r²SCAN-D4": 0.3, "LC-ωPBE-D3(BJ)": -10.6, "ωB97M-V in C-PCM": -7.9}}], "net_reaction": {"about": "That bond's reaction with the neutral reagent, between separate molecules in the continuum with no explicit water, each at 1 mol/L but for water, which is pure. The path's own products may differ from these, as by taking up water. Against eight measured equilibria, ωB97M-V's net reactions are 28 kJ/mol (109%) too favourable for the four in which HF replaces a borate's OH, and 6 (47%) off on average for the rest.", "smiles": "OO + [SiH3][GeH2][SiH3] >> O + [OH][GeH]([SiH3])[SiH3]", "free_energy_at_25_C_kJ_per_mol": {"ωB97M-V": -346.0, "PBE0-D3(BJ)": -341.7, "r²SCAN-D4": -342.6, "LC-ωPBE-D3(BJ)": -346.3, "CCSD(T)": -354.8, "ωB97M-V in C-PCM": -339.3}, "energy_without_thermal_terms_by_ωB97M-V_kJ_per_mol": -363.0}, "starts_in_the_search": 8329, "doubts": ["Some of these results are doubtful; see the notes after them."], "series": ["Ge–H, with H or SiH₃ on the centre, in which what changes is the number of SiH₃ groups on the centre", "MH–H with two M′H₃ groups, in which what changes is the elements M and M′", "GeH(SiH₃)₂–H with each etchant"], "structures_ang": {"the separate cluster": ["Si -1.481 -1.152 -0.720", "Ge -0.502 0.791 0.270", "Si 1.864 0.550 0.514", "H -1.223 -2.344 0.131", "H -2.951 -0.991 -0.875", "H -0.888 -1.396 -2.061", "H -0.806 2.025 -0.609", "H -1.141 1.042 1.655", "H 2.465 1.764 1.126", "H 2.170 -0.618 1.382", "H 2.494 0.328 -0.813"], "the reactants' complex": ["Si 2.232 -0.412 -1.831", "Ge 1.731 0.129 0.445", "Si 1.839 2.491 0.793", "H 0.329 -0.414 0.787", "O -2.618 -0.438 1.924", "O -1.578 -0.908 2.793", "Cl -2.035 2.449 1.412", "O -1.574 1.139 -1.354", "O -2.228 -1.186 -0.558", "O -0.444 -3.040 -0.608", "H 1.205 0.197 -2.720", "H 2.239 -1.880 -2.058", "H 3.561 0.135 -2.208", "H 2.738 -0.579 1.379", "H 3.249 2.922 0.584", "H 0.988 3.206 -0.190", "H 1.437 2.869 2.171", "H -0.799 -0.969 2.203", "H -2.401 -0.993 0.421", "H -2.441 0.556 1.837", "H -0.659 1.258 -1.656", "H -1.643 1.646 -0.503", "H -1.487 -1.889 -0.610", "H -1.896 -0.286 -0.949", "H -0.042 -3.193 -1.478", "H 0.298 -2.809 -0.026"], "saddle 1": ["Si -3.096 -1.379 -0.740", "Ge -1.656 -2.009 1.065", "Si 0.042 -3.604 0.524", "H -0.840 -0.671 1.495", "O 0.960 1.906 1.512", "O 0.001 0.508 1.430", "Cl 1.937 2.418 -2.426", "O 0.113 0.205 -1.167", "O -0.052 3.458 -0.255", "O 3.087 1.268 0.239", "H -3.502 0.041 -0.597", "H -4.309 -2.237 -0.717", "H -2.395 -1.567 -2.033", "H -2.437 -2.370 2.347", "H -0.582 -4.895 0.135", "H 0.831 -3.078 -0.620", "H 0.941 -3.821 1.685", "H 0.506 2.552 0.845", "H 0.070 0.395 0.413", "H 0.472 -0.665 -1.399", "H 3.870 1.755 0.541", "H 0.699 0.857 -1.620", "H 0.075 4.398 -0.050", "H 0.555 3.269 -1.014", "H 2.869 1.645 -0.650", "H 1.842 1.621 1.057"], "the products' complex": ["Si 1.055 0.769 3.290", "Ge 1.872 1.187 1.081", "Si 0.336 1.977 -0.575", "H -0.976 -1.453 -3.955", "O -0.912 -0.803 -3.238", "O 0.591 -1.194 0.794", "Cl 3.139 3.092 1.335", "O 1.326 -1.456 -1.822", "O -3.023 -1.014 -1.515", "O -2.083 -1.086 1.043", "H 1.602 -0.514 3.798", "H -0.427 0.690 3.249", "H 1.458 1.870 4.200", "H 2.967 0.229 0.586", "H -0.176 3.291 -0.108", "H -0.798 1.045 -0.760", "H 1.051 2.164 -1.862", "H -0.399 -1.180 0.908", "H 0.914 -1.914 1.357", "H 1.087 -1.385 -0.865", "H 2.077 -0.854 -1.940", "H -0.078 -1.033 -2.754", "H -2.269 -0.924 -2.153", "H -3.587 -0.244 -1.683", "H -2.447 -1.019 0.122", "H -2.303 -0.242 1.465"]}, "notes_on_the_results": {"doubts": ["The structures' own method gives a barrier 31 kJ/mol lower, so ωB97M-V's own saddle may lie elsewhere."]}, "run_times": ["search by a learned potential (OrbMol-v2) plus a model of solvation (26 atoms): 691 s on 32 vCPUs (AMD EPYC).", "convergence of saddles, with the descents to their ends, by B3LYP-D4 in C-PCM water, in PySCF (26 atoms): 901 s on 8 vCPUs (AMD EPYC).", "relaxation of the lowest candidates by B3LYP-D4 in C-PCM water, in PySCF, 3 runs (26 atoms): 242 to 461 s each on 8 vCPUs (AMD EPYC).", "vibrations by B3LYP-D4 in C-PCM water, in PySCF, 3 runs (26 atoms): 872 to 1,132 s each on 16 vCPUs (AMD EPYC, Intel Xeon).", "def2-TZVPD single points in PySCF, in four functionals in SMD water, and in ωB97M-V also in C-PCM and a vacuum, 9 runs (3 to 26 atoms): 18 to 1,175 s each on 4 vCPUs (AMD EPYC).", "search by a learned potential (OrbMol-v2) plus a model of solvation, 3 runs (11 to 15 atoms): 15 to 351 s each on 16 vCPUs (AMD EPYC).", "relaxation of the lowest candidates by B3LYP-D4 in C-PCM water, in PySCF, 5 runs (3 to 15 atoms): 17 to 183 s each on 4 vCPUs (AMD EPYC).", "vibrations by B3LYP-D4 in C-PCM water, in PySCF, 5 runs (3 to 15 atoms): 7 to 344 s each on 4 vCPUs (AMD EPYC).", "search by a learned potential (OrbMol-v2) plus a model of solvation, 2 runs (3 to 4 atoms): 10 to 60 s each on 4 vCPUs (AMD EPYC)."]}